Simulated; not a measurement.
{"formula": "Rh5In3", "space_group": "Cmmm", "property": "orbital make-up of the electronic states", "method": {"name": "r²SCAN, with Löwdin's projections of the states", "program": "our DFT code", "known_error": "In our tests on 61 crystals, our DFT code and VASP agreed within 0.05 eV on a centre and 1 point on a share nine times in ten, but another choice of orbitals often changes a share by 10 to 60% of itself, and typically moves a centre by 0.1 eV, or by 0.3 for an early metal's d and 0.7 for a metal's p."}, "notes": ["Our DFT code projects the states on free atoms' orbitals, made orthogonal by Löwdin's method, and our own script averages over energy, so counts and shares are approximate.", "A shell's centre is the mean energy of the middle 80% of its filled states, over all its element's atoms, and its marks are the means around their 10% and 90% points. Its count includes its share of the bonds, so a formally empty shell has one too.", "Energies are from the Fermi level, and states are counted down to −12 eV, or −17 for In 5s and In 5p. A shell may have gaps between its marks, so its centre is a mean and needn't be a level. Weight in a distant band can pull a mark far out, and the centre too.", "Densities of states are of both spins, and are converged to about 5%, except beside narrow peaks and in dips. Those at the Fermi level are averaged over about 0.1 eV, so beside a steep edge they take in its tail.", "The rest of the states lies in shells that aren't named, such as most elements' outer s, or in no orbital, as between the atoms. Most metals' empty p shells aren't projected on, so their neighbours' counts and shares take in part of that weight.", "These states are calculated without spin–orbit coupling, which would split In 5p."], "values": {"filled_shells": {"Rh 4d": {"electrons_per_atom": 8.4, "centre_eV": -2.2, "lower_mark_eV": -4.2, "upper_mark_eV": -0.5}, "In 5s": {"electrons_per_atom": 1.0, "centre_eV": -6.54, "lower_mark_eV": -8.5, "upper_mark_eV": -2.8}, "In 5p": {"electrons_per_atom": 2.0, "centre_eV": -3.74, "lower_mark_eV": -7.0, "upper_mark_eV": -1.3}}, "states_at_the_fermi_level_per_eV_per_atom": 0.66, "mean_states_per_eV_per_atom_in_ranges_from_the_fermi_level": {"−1.5 to 0 eV": 1.33, "−0.3 to 0 eV": 0.77, "0 to 0.3 eV": 0.67, "0 to 1.5 eV": 0.46}, "shares_at_the_fermi_level_percent": {"Rh 4d": 85, "In 5p": 8, "In 5s": 3, "the rest": 4}, "states_at_the_fermi_level_per_eV_per_atom_of_its_element": {"Rh 4d": 0.9, "In 5s": 0.046, "In 5p": 0.14}}, "structure": {"cell": {"a": 6.904, "b": 8.57, "c": 4.283}, "sites": [["Rh", "2a", 0, 0, 0], ["Rh", "4e", 0.25, 0.25, 0], ["Rh", "4h", 0.2677, 0, 0.5], ["In", "2b", 0.5, 0, 0], ["In", "4j", 0, 0.2282, 0.5]], "relaxed_in": "r²SCAN", "starting_structure": "a calculated one from the Alexandria database"}, "ground_state": {"method": "r²SCAN", "program": "our DFT code", "energy_above_hull_meV_per_atom": 70, "magnetic_order": "none"}, "notes_on_the_results": {"notes": ["Within 1.5 eV of the Fermi level the density of states, per eV and atom and averaged over about 0.1 eV, is highest (1.89) at −1.20 eV. Within 1.5 eV of the Fermi level it is lowest (0.22) at +0.95 eV."]}, "run_times": {"this_property": ["Our DFT code, r²SCAN single point with density of states (8 atoms, 392 k-points, 2,160-point k-mesh for the density of states): 18 s on 16 vCPUs (AMD EPYC)."]}}